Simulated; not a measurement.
{"formula": "Zr6TiPd", "space_group": "I4/mmm", "property": "electric field gradients and quadrupole couplings", "method": {"name": "r²SCAN", "program": "our DFT code", "known_error": "In our tests on 74 crystals, none a known magnet or with a U, 83 quadrupole couplings lay typically 10% from the measured ones, but small ones can be far off, and in four salts with nearly degenerate d orbitals Fe's Mössbauer splittings were mostly 1.6 to 3 times too large."}, "notes": ["The gradients are for atoms at rest. Vzz is the tensor's principal value of largest size. A coupling is the size of eQVzz/h, for the isotope's tabulated quadrupole moment Q (Stone, IAEA, INDC(NDS)-0833, 2021). A site's number counts its element's sites in the structure's order.", "The gradient at Pd is what is left of large parts that cancel. In our repeats of gradients over 0.3 × 10²¹ V/m² that passed our other checks, our DFT code's and VASP's sizes differed by over a quarter at 3 of 36 sites of Pd and 12 of 55 of Pt.", "The remaining notes are on the crystal's structure and ground state.", "r²SCAN can give a metal moments that are too large, or that the real one lacks, and can choose the wrong order."], "caution": "Some of these results are doubtful; see the notes after them.", "structure": {"cell": {"a": 4.714, "c": 15.368}, "sites": [["Zr", "4e", 0, 0, 0.2434], ["Zr", "8g", 0, 0.5, 0.1145], ["Ti", "2a", 0, 0, 0], ["Pd", "2b", 0, 0, 0.5]], "relaxed_in": "r²SCAN", "starting_structure": "a calculated one from the Alexandria database"}, "values": {"sites": {"Zr1": {"Vzz_1e21_V_per_m2": 1.93, "asymmetry": 0.0, "isotope": "91Zr", "quadrupole_coupling_size_MHz": 8.2, "highest_NQR_line_MHz": 2.46}, "Zr2": {"Vzz_1e21_V_per_m2": -2.85, "asymmetry": 0.33, "isotope": "91Zr", "quadrupole_coupling_size_MHz": 12.1, "highest_NQR_line_MHz": 3.56}, "Ti": {"Vzz_1e21_V_per_m2": -2.77, "asymmetry": 0.0, "Vzz_axis": "along c", "isotope": "49Ti", "quadrupole_coupling_size_MHz": 16.6, "highest_NQR_line_MHz": 3.55}, "Pd": {"Vzz_1e21_V_per_m2": 3.82, "asymmetry": 0.0, "isotope": "105Pd", "quadrupole_coupling_size_MHz": 61.0, "highest_NQR_line_MHz": 18.3}}}, "ground_state": {"method": "r²SCAN", "program": "our DFT code", "energy_above_hull_meV_per_atom": 76, "magnetic_order": "antiferromagnetic", "kind_of_order_is_decided_in_this_method": false}, "notes_on_the_results": {"notes": ["At Zr1, Zr2 and Pd, a coarser mesh of k-points may change the gradient by up to a quarter, or by 0.04 × 10²¹ V/m² where it is small.", "The gradients are those of the magnetic state, whose order, uneven filling of the orbitals or slight distortion can give a site a gradient or an asymmetry that the structure's symmetry forbids. Where it makes a site's atoms differ, the largest is given. Vzz runs from +1.73 to +1.93 at Zr1 and from −2.85 to −2.60 at Zr2. An NQR line leaves out the hyperfine field of that order, which would split it.", "The remaining notes are on the crystal's structure and ground state.", "The magnetic order is undecided, since the lowest states are too close to rank with confidence."]}, "run_times": {"this_property": ["Our DFT code, r²SCAN single point with electric field gradients, 2 runs (32 atoms, spin-polarised): 2.2 min (98 k-points) and 2.7 min (144 k-points) on 16 vCPUs (AMD EPYC)."]}}